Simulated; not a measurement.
{"formula": "WMo2Se2S4", "space_group": "P3m1", "property": "dielectric response", "method": {"name": "r²SCAN perturbation theory for the field, and r²SCAN+rVV10 finite displacements for the vibrations, at 0 K", "program": "dft", "known_error": "In our tests against measurements, in r²SCAN, electronic permittivities over 5, in transition metals' compounds, were typically 16% too high (12 crystals), and static ones under 20 in those compounds were 13% off (10, mostly measured at room temperature)."}, "notes": ["In our tests on crystals that have gaps under 1.5 eV and no Pb or Bi, the electronic permittivity was up to 40% off.", "The indices and the reflectance, at normal incidence, hold well below the gap and above the vibrations, and the polarisability is by Clausius and Mossotti's relation. A single permittivity is a mean over directions, and the single index and the reflectance follow from the mean electronic permittivity. The principal indices are listed lowest first, and the birefringence is their spread.", "Tensors have x along a and y in the plane of a and b, and a Born tensor is that of the atom at its site's listed position, with a row for each direction of the field. An element's sites are numbered in the structure's order.", "The listed frequencies are harmonic, at Γ and transverse, with each degenerate set given once. Stability away from Γ wasn't calculated.", "The values leave out spin–orbit coupling.", "The remaining notes are on the crystal's structure and ground state.", "With spin–orbit coupling a gap in r²SCAN+rVV10 is usually too narrow, so it needn't be nearer the real one than the gap without."], "caution": "Some of these results are doubtful; see the notes after them.", "structure": {"cell": {"a": 3.214, "c": 19.592}, "sites": [["W", "1a", 0, 0, 0], ["Mo", "1a", 0, 0, 0.3573], ["Mo", "1b", "1/3", "2/3", 0.6729], ["Se", "1b", "1/3", "2/3", 0.0866], ["Se", "1b", "1/3", "2/3", 0.9134], ["S", "1a", 0, 0, 0.5942], ["S", "1a", 0, 0, 0.7517], ["S", "1b", "1/3", "2/3", 0.2786], ["S", "1b", "1/3", "2/3", 0.436]], "relaxed_in": "r²SCAN+rVV10", "starting_structure": "a calculated one from the Alexandria database"}, "values": {"static_permittivity": 11.4, "electronic_permittivity": 11.3, "ionic_permittivity": 0.1, "refractive_index": 3.37, "principal_refractive_indices": [2.304, 3.789, 3.789], "birefringence": 1.484, "reflectance_below_the_gap": 0.294, "electronic_polarisability_Å3_per_formula_unit": 32.4, "static_permittivity_tensor": [[14.5, 0, 0], [0, 14.5, 0], [0, 0, 5.33]], "electronic_permittivity_tensor": [[14.4, 0, 0], [0, 14.4, 0], [0, 0, 5.31]], "born_charges_e": [{"site": "W", "mean": -0.92, "tensor": [[-1.15, 0, 0], [0, -1.15, 0], [0, 0, -0.44]]}, {"site": "Mo1", "mean": -0.68, "tensor": [[-0.82, 0, 0], [0, -0.82, 0], [0, 0, -0.42]]}, {"site": "Mo2", "mean": -0.71, "tensor": [[-0.82, 0, 0], [0, -0.82, 0], [0, 0, -0.5]]}, {"site": "Se1", "mean": 0.45, "tensor": [[0.57, 0, 0], [0, 0.57, 0], [0, 0, 0.2]]}, {"site": "Se2", "mean": 0.44, "tensor": [[0.58, 0, 0], [0, 0.58, 0], [0, 0, 0.18]]}, {"site": "S1", "mean": 0.36, "tensor": [[0.41, 0, 0], [0, 0.41, 0], [0, 0, 0.24]]}, {"site": "S2", "mean": 0.37, "tensor": [[0.41, 0, 0], [0, 0.41, 0], [0, 0, 0.3]]}, {"site": "S3", "mean": 0.34, "tensor": [[0.41, 0, 0], [0, 0.41, 0], [0, 0, 0.21]]}, {"site": "S4", "mean": 0.35, "tensor": [[0.41, 0, 0], [0, 0.41, 0], [0, 0, 0.23]]}], "infrared_active_frequencies_cm-1": [4, 26, 34, 46, 177, 253, 255, 280, 282, 316, 377, 377, 409, 412, 464, 466], "permittivity_that_each_adds": [0.0, 0.0, 0.0, 0.0, 0.0, 0.05, 0.0, 0.0, 0.0, 0.0, 0.02, 0.02, 0.0, 0.0, 0.01, 0.0], "other_optical_frequencies_cm-1": [], "highest_polar_longitudinal_frequency_cm-1": 466}, "ground_state": {"method": "r²SCAN+rVV10", "program": "dft", "energy_above_hull_meV_per_atom": 41, "magnetic_order": "none"}, "notes_on_the_results": {"notes": ["The least direct gap is only 0.72 eV in r²SCAN+rVV10, whose gaps are usually too narrow, so the electronic permittivity and the figures that grow with it may be too large. In our tests r²SCAN's ε∞ was 7% above measurement in GaAs, but 29% in Cu₂O, whose band edge has d states.", "Of the 0.10 that the ions add to the mean permittivity, 0.05 comes from the vibration at 253 cm⁻¹ (kinetic energy 54% Se and 46% W), 0.02 from that at 377 cm⁻¹ (60% S and 40% Mo) and 0.02 from that at 377 cm⁻¹ (60% S and 40% Mo). The polar vibrations' mean frequency, weighted by what each adds and taken over inverse squares, is 302 cm⁻¹. That leaves out those under 253 cm⁻¹, which together add under 0.01.", "The lowest optical vibration's kinetic energy is 37% Mo, 24% S, 21% W and 18% Se, and the highest one's 61% S and 39% Mo.", "The lowest frequency is too near zero to tell whether the crystal would distort, since for such a vibration a real one under 20 cm⁻¹ can't be told from an imaginary one.", "In this method a strain lowers the structure's energy, so it is mechanically unstable, and these values are for it undistorted.", "The remaining notes are on the crystal's structure and ground state.", "Another structure of this formula, one from the Materials Project in space group P3m1 too but with its atoms arranged differently, lies 6 meV per atom below the crystal.", "At its size, the gap in r²SCAN+rVV10 is typically 20 to 40% too narrow, by our tests, and can be under half the real one."]}, "run_times": {"this_property": ["r²SCAN+rVV10 finite-difference Γ-point phonons with their ground state (9 atoms, 288 k-points): 57 s on 16 vCPUs (AMD EPYC).", "r²SCAN DFPT permittivity and Born charges with their ground state (9 atoms, 288 k-points, further k-points of its own for the field's response): 92 s on 16 vCPUs (Intel Xeon).", "Together these used 40 vCPU-minutes."]}}